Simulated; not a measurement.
{"formula": "FeNi6Pt12", "space_group": "R-3", "property": "magnetic ground state among collinear orders", "method": {"name": "r²SCAN", "program": "dft", "known_error": "On metals of V to Ni other than oxides and halides in our tests, it told rightly whether a magnet has a net moment or is an antiferromagnet in 82 of 96, made strong magnets' net moments 14% too large on average, and gave moments to 13 of 22 that have no magnetic order. Its competing phases and elements may have used any of our builds. Put on one zero, their energies agreed within 0.13 meV per atom in nine of ten, but about one magnetic run in fifty ended in another state."}, "notes": ["The moments are spins alone, and a site's is that within a sphere whose radius is about 0.4 of its atom's shortest bond.", "A label such as Pt1 counts that element's sites, in the structure's order.", "The values with spin–orbit coupling rest on a further run, with no atom moved and the spins started along c. All the others leave it out.", "Moments that are too large can reverse the polarisation's sign, as they do in iron.", "r²SCAN puts the magnetic metals Cr, Fe and Co too low in energy beside many of their compounds, so one that has been made can seem unstable, most of all where that element is among its competing phases.", "In our tests r²SCAN made most magnetic metals' net moments too large, a few by over half. A weak moment can be several times too large, and even a large one may not be real."], "caution": "Some of these results are doubtful; see the notes after them.", "values": {"magnetic_order": "ferromagnetic", "kind_of_order_is_decided_in_this_method": true, "net_moment_μB_per_formula_unit": 12.33, "magnetisation_T": 0.54, "site_moments_μB": {"Fe": 3.43, "Ni": 1.01, "Pt1": 0.29, "Pt2": 0.3}, "spin_polarisation_at_fermi_level_percent": -35, "with_spin_orbit": {"sizes_of_spin_moments_μB": {"Fe": 3.41, "Ni": 0.97, "Pt": 0.28}, "net_spin_moment_μB_per_formula_unit": 11.93}, "without_it_on_the_same_k_points": {"sizes_of_spin_moments_μB": {"Fe": 3.43, "Ni": 1.01, "Pt": 0.29}, "net_spin_moment_μB_per_formula_unit": 12.25}, "list_of_orders": [{"order": "parallel spins", "energy_meV_per_magnetic_atom": 0}, {"order": "spins opposed in half of the Fe–Fe pairs at 6.65 Å and 1/6 at 7.13 Å", "energy_meV_per_magnetic_atom": 32}, {"order": "parallel spins on Fe with Ni opposed", "energy_meV_per_magnetic_atom": 54}, {"order": "spins opposed in all of the Fe–Fe pairs at 6.65 Å and 1/3 at 7.13 Å", "energy_meV_per_magnetic_atom": 61}]}, "structure": {"cell": {"a": 11.732, "c": 6.652}, "sites": [["Fe", "3a", 0, 0, 0], ["Ni", "18f", 0.0358, 0.2837, 0.3327], ["Pt", "18f", 0.0119, 0.14, 0.6665], ["Pt", "18f", 0.0672, 0.5616, 0.6686]], "relaxed_in": "r²SCAN", "starting_structure": "a calculated one from the Alexandria database"}, "ground_state": {"method": "r²SCAN", "program": "dft", "energy_above_hull_meV_per_atom": 49}, "notes_on_the_results": {"notes": ["By their coarse meshes of k-points, the list's energies can be several meV off.", "The polarisation is averaged over about 0.1 eV, and is negative since it favours the minority spin.", "This is the lowest state found from seven collinear starts. The list's distances and energies, per Fe or Ni atom, are from rougher runs with fewer k-points, on the structure relaxed from parallel spins. With the two compared states relaxed and with the full k-points, the best other state of short period (spins opposed in all of the pairs at 6.65 Å and 1/3 at 7.13 Å) lies 57 meV per Fe or Ni atom higher. An order that turns over less often, as with two layers up and two down, or unevenly, as with one spin in four, lies closer to parallel spins, at +27 meV per Fe or Ni atom with the full k-points, but isn't counted as the best other state. The list leaves out further states, from +66 up."]}}